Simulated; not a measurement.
{"formula": "CrF3", "space_group": "R-3c", "property": "relaxed structure and ground state", "method": {"name": "OFR2", "program": "VASP 6.6.1", "in_general": "The crystal is relaxed with density functional theory in VASP, a plane-wave PAW code, using OFR2, a meta-GGA functional that takes the density's Laplacian in place of the orbitals' kinetic energy, with spin. DFT starts from a learned potential's guess (PET-MAD or PET-OMat) where that lies near the starting structure, and from the starting structure too where the guess goes far. A few collinear magnetic orders are tried wherever a moment survives, and the relaxation keeps the starting symmetry unless such an order lowers it. All this is at 0 K, for perfectly ordered crystals, without zero-point energy, spin–orbit coupling, a Hubbard U or long-range dispersion forces. VASP gives the energies, forces and stresses, and our own optimiser moves the atoms and the cell, with the stress corrected for the finite cutoff. In our tests 14 of 17 magnets with up to four atoms gave a result, for 4 to 38 core-hours each, and most larger ones hadn't after three hours on 16 CPUs. Its stress missed its energy's slope by enough to move the volumes of elemental H, Mn and Fe by 4 to 5%, and its forces on Zr were noisy by up to 0.08 eV/Å. Two elements that it doesn't take here converged in it to energies that seem too low by over 0.1 eV per atom, and a compound could do the same.", "caveats": ["In our tests this functional took one or more elements, which it isn't run on, to energies that seem too low by over 0.1 eV per atom. A compound could do the same."]}, "caution": "Some of these results are doubtful; see the notes after them.", "values": {"volume_Å3_per_atom": 11.41, "density_g_per_cm3": 3.96, "formation_energy_eV_per_atom": -2.749, "band_gap_eV": 2.37, "least_direct_gap_eV": 2.39, "magnetic_order": "antiferromagnetic", "net_spin_moment_μB_per_formula_unit": 0.0, "largest_atomic_spin_moment_μB": 2.31}, "structure": {"cell": {"a": 4.893, "c": 13.208}, "sites": [["Cr", "6b", 0, 0, 0], ["F", "18e", 0.3687, 0, 0.25]], "relaxed_in": "OFR2", "starting_structure": "a measured one from the Crystallography Open Database", "before_relaxation": {"space_group": "R-3c", "cell": {"a": 4.986, "c": 13.214}, "sites": [["Cr", "6b", 0, 0, 0], ["F", "18e", 0.3847, 0, 0.25]]}}, "measured": ["Measured at an unlisted temperature: a = 4.986 Å and c = 13.214 Å (Acta Crystallographica B, 2004; COD 2102652). The relaxed volume is 3.7% smaller. In the measured cell, the relaxed fractional coordinates put every atom within 0.08 Å of its measured place."], "notes_on_the_results": {"notes": ["Relaxed CrF₃: space group R-3c, 8 atoms in the primitive cell, 11.41 Å³ per atom, 3.96 g/cm³", "Neighbours: Cr has 6 F at 1.90 Å [CrF₆ octahedron]. F has 2 Cr at 1.90 Å (141° apart). The shortest Cr–Cr distance is 3.58 Å.", "Formation energy: −2.749 eV per atom, from antiferromagnetic bcc Cr (space group Im-3m) and F₂ molecules.", "Magnetism: antiferromagnetic, with no net moment. Spins are opposed in all of the Cr–Cr pairs at 3.58 Å and in none at 4.89 Å. The spins form alternating (001) layers, 2.2 Å apart. The pairs that F bridges at over 140° are Cr–F–Cr at 3.58 Å (141°), all opposed. The moments within atomic spheres, whose radii are about 0.4 of each atom's shortest bond and so grow with it, are Cr ±2.31 μB.", "This is the lowest state found from nine collinear starts. On the structure relaxed from parallel spins, rougher runs with fewer k-points give the states these energies in meV per Cr, by the share of Cr–Cr pairs that are opposed: 5/6 at 3.57 Å and 1/3 at 5.23 Å, −18.8; this order (all at 3.57 Å and none at 5.23 Å), −16.9; 2/3 at 3.57 Å and 2/3 at 5.23 Å, −16.0; 2/3 at 3.57 Å and 1/3 at 5.23 Å, −15.0; parallel, 0. With each relaxed and with the full k-points, this state lies 18.3 meV per Cr below parallel spins. The order that is lowest in the list has no final run to set against this one, so the pattern of the opposed spins is in doubt. In the rougher runs, another order has nearly this one's energy, and a gap in OFR2 that is about 0.4 eV narrower. The list leaves out further states, from −10.4 up.", "Band gap (OFR2): 2.37 eV, indirect, from a point near k = (0.22, 0.22, 1.11) to a point near k = (0, 0.22, 0.42). The least direct gap is 2.39 eV, at the zone-boundary point k = (0, 0.5, 1). Here k is in the reciprocal axes of the conventional cell."], "on_the_method": {"caveats": ["The order that is lowest in the list has no final run to set against this one, so the pattern of the opposed spins is in doubt."]}}, "run_times": {"this_calculation": ["The learned potential PET-OMat, first guess at the structure, which DFT may not use (8 atoms): 12 s on 4 vCPUs (Intel Xeon).", "VASP, OFR2 single point, 9 runs: from 58 s (8 atoms, 4×4×4 k-mesh, light settings) to 5.2 min (16 atoms, 32 k-points, spin-polarised, light settings) on 4 vCPUs, summing to 26 min.", "VASP, OFR2 single point, 3 runs (spin-polarised): from 90 s (8 atoms, 6×6×6 k-mesh) to 7.8 min (32 atoms, 16 k-points, light settings) on 16 vCPUs, summing to 14 min.", "The learned potential PET-OMat, finite-difference Hessian to precondition DFT's relaxation, 3 runs: from 11 s (8 atoms) to 14 s (32 atoms) on 4 vCPUs (AMD EPYC), summing to 37 s.", "VASP, OFR2 relaxation, 3 runs (spin-polarised): from 90 s (8 atoms, 4×4×4 k-mesh, 3 steps) to 21 min (32 atoms, 12 k-points, 3 steps) on 16 vCPUs, summing to 27 min.", "VASP, OFR2 single point with band energies (8 atoms, 6×6×6 k-mesh, bands at 223 k-points, spin-polarised): 4.6 min on 16 vCPUs (AMD EPYC).", "Together these used 14 vCPU-hours."]}}